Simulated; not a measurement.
{"material": "amorphous Co₆₈B₃₂", "nominal_atomic_percent": {"B": 32.0, "Co": 68.0}, "how_its_cells_were_made": "The learned potential PET-OMat-S 1.0 cooled 4 melts of about 100 atoms (starting temperature 2400 to 2700 K) at 66 to 74 K/ps, with its pressure corrected to DFT's, to 45% of their starting temperature, and then to 300 K in a few ps. VASP, in r²SCAN at one k-point, with collinear spin from a ferromagnetic start, then relaxed each glass's atoms and volume at 0 K. So fast a quench leaves more disorder than a real glass has, and the composition may really crystallise or unmix.", "cell": "Number 4 of 4. One cell's values scatter about the glass's.", "atoms_in_the_cell": {"B": 32, "Co": 68}, "structure": {"method": "A learned potential's quench, relaxed in r²SCAN by VASP.", "cubic_cell_side_angstrom": 9.657, "positions_angstrom": {"B": [[8.57, 0.19, 2.25], [5.82, 1.94, 0.12], [3.96, 4.8, 5.73], [4.8, 1.42, 6.7], [6.95, 4.92, 0.52], [1.09, 7.39, 2.36], [9.32, 3.25, 9.22], [8.14, 6.23, 9.1], [7.58, 3.2, 4.3], [6.68, 5.24, 6.66], [8.93, 9.44, 9.03], [3.33, 0.89, 5.44], [1.82, 4.86, 0.28], [5.7, 5.75, 3.38], [2.29, 5.99, 8.45], [3.21, 5.53, 1.25], [5.94, 3.77, 9.08], [3.66, 9.02, 1.04], [7.77, 8.22, 2.8], [3.95, 2.71, 2.85], [4.49, 9.26, 2.69], [1.05, 8.98, 9.57], [1.93, 1.68, 1.65], [5.18, 7.94, 8.09], [6.45, 1.91, 1.72], [7.83, 8.16, 6.68], [0.56, 4.43, 6.23], [5.35, 8.33, 5.08], [2.6, 7.64, 5.95], [8.65, 1.6, 8.77], [7.09, 1.25, 4.34], [9.61, 5.78, 5.14]], "Co": [[2.61, 0.71, 9.62], [7.66, 2.98, 0.57], [0.12, 1.07, 0.78], [0.45, 5.01, 8.45], [6.24, 9.63, 6.83], [3.38, 8.62, 4.26], [0.47, 3.29, 1.56], [7.48, 6.32, 4.62], [8.34, 6.27, 7.06], [6.08, 7.19, 6.47], [9.55, 7.94, 5.72], [5.31, 3.6, 1.33], [7.32, 6.79, 1.34], [9.63, 8.72, 3.58], [5.17, 0.58, 4.71], [4.23, 6.52, 4.76], [8.2, 4.2, 5.84], [5.82, 2.61, 3.45], [1.57, 5.35, 2.41], [4.03, 8.9, 6.56], [8.9, 1.65, 5.13], [6.56, 0.22, 2.71], [4.14, 2.53, 8.87], [5.2, 5.94, 1.42], [4.87, 0.2, 8.8], [2.51, 4.07, 7.18], [7.27, 8.13, 8.66], [3.03, 1.07, 3.47], [8.5, 0.39, 6.99], [9.05, 5.2, 0.96], [5.77, 7.7, 3.23], [1.29, 6.32, 6.65], [1.61, 7.04, 4.28], [1.46, 2.41, 5.49], [8.18, 2.13, 2.72], [5.88, 4.53, 4.91], [3.34, 7.28, 2.3], [1.62, 2.81, 9.02], [4.52, 1.22, 1.51], [2.0, 3.17, 3.35], [6.77, 2.0, 8.08], [7.24, 4.57, 2.64], [6.44, 2.36, 5.85], [1.45, 6.92, 0.44], [2.94, 3.41, 1.21], [0.86, 0.64, 8.0], [0.63, 1.25, 3.26], [2.27, 8.22, 8.0], [9.65, 7.72, 8.28], [5.98, 6.02, 8.66], [2.86, 1.54, 7.24], [7.7, 4.29, 8.23], [9.49, 2.8, 7.24], [9.51, 4.05, 3.84], [5.15, 4.02, 7.2], [3.92, 4.84, 9.15], [7.33, 0.48, 0.4], [5.61, 8.41, 0.92], [1.79, 9.19, 1.88], [3.95, 4.7, 3.2], [7.39, 8.89, 4.8], [2.12, 4.86, 4.87], [3.93, 2.85, 5.11], [9.14, 8.29, 1.12], [3.8, 6.35, 7.16], [3.86, 7.27, 9.48], [9.09, 6.41, 3.04], [1.51, 9.62, 5.57]]}}, "density": {"method": "The volume that VASP's r²SCAN gave after the learned potential's quench.", "known_error": "Against 31 measured amorphous metals it was 3% high on average, and its root-mean-square error in a change was 9%.", "g_per_cm3": 8.03}}